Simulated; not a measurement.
{"formula": "Sc3Rh2In3", "space_group": "P-62m", "property": "Bader charges", "method": {"name": "r²SCAN, with Bader's analysis of the density", "program": "our DFT code", "known_error": "In our tests on over 100 crystals, our DFT code's and VASP's mean charges of an element differed by 0.01 e in the median, and by about 0.3 e at most, in perchlorates, where our DFT code's match a calculation with all the electrons."}, "notes": ["A Bader charge is not an oxidation state: in a salt it's usually smaller, and in an alloy it also counts how the atoms share the space.", "Our own script averages the atoms' charges, and gives any maximum of the density on a bond between two like atoms of a non-metal or metalloid to those atoms.", "Electrons between the atoms, as in an electride, count as an atom's unless the density has a maximum there."], "values": {"mean_charges_e": {"Sc": 1.54, "Rh": -1.61, "In": -0.46}, "mean_basin_volumes_Å3": {"Sc": 11.3, "Rh": 24.2, "In": 25.2}}, "structure": {"cell": {"a": 7.398, "c": 3.333}, "sites": [["Sc", "3f", 0.4221, 0, 0], ["Rh", "2d", "1/3", "2/3", 0.5], ["In", "3g", 0.7645, 0, 0.5]], "relaxed_in": "r²SCAN", "starting_structure": "a calculated one, made by putting other elements into a structure from the Materials Project or the Crystallography Open Database and relaxing it with the learned potential PET-OMat"}, "ground_state": {"method": "r²SCAN", "program": "our DFT code", "energy_above_hull_meV_per_atom": 22, "magnetic_order": "none"}, "run_times": {"this_property": ["Our DFT code, r²SCAN single point with Bader charges (8 atoms, 735 k-points): 29 s on 4 vCPUs (AMD EPYC)."]}}